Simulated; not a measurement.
{"formula": "Ba3BiAs", "space_group": "P2_1/c", "property": "band gap under pressure", "method": {"name": "r²SCAN+rVV10, from cells of slightly less and more volume with the shape and atoms relaxed, at 0 K", "program": "dft", "known_error": "In our tests of r²SCAN on nine mostly stiff crystals without moments, the gap's dE/d ln V was on average 1.0 eV from the measured one and its dE/dP 7 meV per GPa, though a soft crystal's error per GPa can be many times that."}, "notes": ["The slopes leave out spin–orbit coupling, which can change them."], "caution": "Some of these results are doubtful; see the notes after them.", "structure": {"cell": {"a": 9.82, "b": 9.118, "c": 9.436, "beta": 100.56}, "sites": [["Ba", "4e", 0.0471, -0.0019, 0.2195], ["Ba", "4e", 0.2622, 0.6112, 0.0801], ["Ba", "4e", 0.3715, 0.2076, 0.9773], ["Bi", "4e", 0.4066, 0.5647, 0.7623], ["As", "4e", 0.0643, 0.2153, 0.5178]], "relaxed_in": "r²SCAN+rVV10", "starting_structure": "a calculated one from the Alexandria database"}, "values": {"gap_slope_with_pressure_meV_per_GPa": -8.4, "gap_slope_with_log_volume_eV": 0.19, "least_direct_gap_slope_with_log_volume_eV": -0.29, "hydrostatic_bulk_modulus_GPa": 22.5}, "ground_state": {"method": "r²SCAN+rVV10", "program": "dft", "energy_above_hull_meV_per_atom": 36, "band_gap_eV": 0.77, "band_gap_with_spin_orbit_eV": 0.71, "magnetic_order": "none"}, "notes_on_the_results": {"notes": ["With 2% less and more volume (steps of 0.02 in ln V), and the shape and atoms relaxed, the pressure changes by +0.41 and −0.48 GPa, which is a bulk modulus of 22.5 GPa. Each 1% of volume changes a by 0.20%, b by 0.05% and c by 0.60%, and the angles too.", "The r²SCAN+rVV10 gap changes by −6 meV when squeezed and by +1 meV when stretched, so dE/d ln V is 0.19 eV and dE/dP is −8.4 meV per GPa. The two sides differ, so that slope is rough.", "The least direct gap changes by +3 meV when squeezed and by −9 meV when stretched, so its dE/d ln V is −0.29 eV and its dE/dP is 13.0 meV per GPa. The two sides differ, so that slope is rough.", "A slope of under 1 eV in the volume is within the method's error, so even its sign is unsure.", "The remaining notes are on the crystal's structure and ground state.", "The crystal lies 36 meV per atom above another structure of this formula, one from our own calculations in space group Pnma.", "Spin–orbit coupling narrows the gap in r²SCAN+rVV10 little, if at all. In our tests on such compounds of Pb, Bi or Po, that gap was typically 20 to 30% narrower than HSE06's, which may itself be too wide."]}, "run_times": {"this_property": ["r²SCAN+rVV10 relaxation in a fixed cell, 9 runs (20 atoms, 54 k-points): from 23 s (1 step) to 81 s (4 steps) on 16 vCPUs (Intel Xeon), summing to 8.2 min.", "r²SCAN+rVV10 single point with band energies, 3 runs (20 atoms, 36 k-points): from 37 s to 50 s (both of those: bands at 35 k-points) on 16 vCPUs (Intel Xeon), summing to 2.1 min.", "Together these used 2.8 vCPU-hours."]}}